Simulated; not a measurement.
{"formula": "OsAl2", "space_group": "I4/mmm", "property": "Seebeck coefficient against doping and temperature", "of": {"carriers": "electrons"}, "method": {"name": "Boltzmann equation at a constant relaxation time, on r²SCAN's bands with spin–orbit coupling", "program": "Our DFT code and BoltzTraP2 26.3.1", "known_error": "In our tests on 18 doped crystals with gaps under 1 eV in r²SCAN, it missed 76 measured coefficients by 24 μV/K in the median, and nine in ten by under 100."}, "notes": ["BoltzTraP2 interpolated the bands from 467 k-points that symmetry leaves distinct, and misses further points near the edges by about 1 meV.", "In an intermetallic compound of a transition metal, HSE06 can make the gap far too wide.", "The undoped values hang on the gap, and the coefficient above all on the assumption that electrons and holes have the same relaxation time. At 300 K they hold only for a perfect crystal, since a real one's defects can outnumber so few carriers. At 300 K the coefficient can be tens of μV/K off, since the sums count no state over 18 kT from the Fermi level.", "Each mass is that of one parabolic band with as many electrons and the same conductivity or Seebeck coefficient. Those are of the electrons alone, and count the undoped crystal's own among them.", "The values without an axis are for grains of all orientations side by side.", "While one sign of carrier conducts, the coefficient depends on how the relaxation time changes with energy, and not on its length. The second set of values has scattering in proportion to the density of states, which in doped crystals missed measurements by more, nearly always falling short, and sometimes had the wrong sign.", "Doping only moves the Fermi level in the static crystal's bands, which is crude at 10²¹ per cm³. Phonon drag and polarons are left out, and whether the crystal can be so doped or so heated isn't calculated.", "The remaining notes are on the crystal's structure and ground state.", "In an intermetallic compound, boride, carbide or silicide of a transition metal, the gap in r²SCAN can be too wide as well as too narrow."], "caution": "Some of these results are doubtful; see the notes after them.", "structure": {"cell": {"a": 3.157, "c": 8.31}, "sites": [["Os", "2a", 0, 0, 0], ["Al", "4e", 0, 0, 0.3387]], "relaxed_in": "r²SCAN", "starting_structure": "a calculated one from the Materials Project"}, "values": {"net_doping_per_cm3": [1e+18, 1e+19, 1e+20, 1e+21], "seebeck_coefficient_microvolt_per_K": {"300 K": [-563, -366, -182, -81], "600 K": [-183, -471, -292, -138], "900 K": [141, -122, -346, -180]}, "seebeck_coefficient_with_scattering_by_density_of_states_microvolt_per_K": {"300 K": [-504, -308, -129, -20], "600 K": [252, -356, -209, -68], "900 K": [304, 214, -226, -110]}, "seebeck_coefficient_by_axis_microvolt_per_K": {"a": {"300 K": [-560, -363, -179, -74], "600 K": [-267, -466, -283, -131], "900 K": [90, -174, -340, -174]}, "c": {"300 K": [-568, -372, -188, -89], "600 K": [-83, -479, -304, -148], "900 K": [189, -64, -354, -188]}}, "conductivity_over_relaxation_time_1e18_per_ohm_m_s": {"300 K": [0.042, 0.42, 4.1, 38], "600 K": [0.078, 0.4, 3.9, 36], "900 K": [0.84, 0.79, 3.7, 35]}, "conductivity_over_relaxation_time_by_axis_1e18_per_ohm_m_s": {"a": {"300 K": [0.039, 0.39, 3.8, 32], "600 K": [0.063, 0.35, 3.5, 30], "900 K": [0.61, 0.62, 3.2, 29]}, "c": {"300 K": [0.047, 0.47, 4.7, 48], "600 K": [0.11, 0.48, 4.7, 48], "900 K": [1.3, 1.1, 4.8, 47]}}, "undoped_seebeck_coefficient_microvolt_per_K": {"300 K": 430, "600 K": 231, "900 K": 167}, "undoped_seebeck_coefficient_with_scattering_by_density_of_states_microvolt_per_K": {"300 K": 778, "600 K": 434, "900 K": 307}, "undoped_seebeck_coefficient_by_axis_microvolt_per_K": {"a": {"300 K": 260, "600 K": 148, "900 K": 119}, "c": {"300 K": 591, "600 K": 309, "900 K": 211}}, "undoped_conductivity_over_relaxation_time_1e18_per_ohm_m_s": {"300 K": 0.00019, "600 K": 0.084, "900 K": 0.86}, "undoped_conductivity_over_relaxation_time_by_axis_1e18_per_ohm_m_s": {"a": {"300 K": 0.00014, "600 K": 0.061, "900 K": 0.62}, "c": {"300 K": 0.00029, "600 K": 0.13, "900 K": 1.3}}, "undoped_carriers_of_each_sign_per_cm3": {"300 K": 1200000000000000.0, "600 K": 5.8e+17, "900 K": 6.5e+18}, "fermi_level_above_the_conduction_band_bottom_eV": {"300 K": [-0.1, -0.04, 0.03, 0.18], "600 K": [-0.26, -0.15, -0.02, 0.15], "900 K": [-0.31, -0.26, -0.1, 0.12]}, "conductivity_mass_in_electron_masses": {"300 K": [0.67, 0.67, 0.69, 0.75], "600 K": [0.72, 0.72, 0.73, 0.78], "900 K": [0.77, 0.77, 0.77, 0.81]}, "seebeck_mass_in_electron_masses": {"300 K": [1.7, 1.7, 1.8, 2.8], "600 K": [2.1, 2.1, 2.2, 2.7], "900 K": [2.4, 2.4, 2.5, 2.7]}, "highest_power_factor_over_relaxation_time_1e10_W_per_m_K2_s": {"300 K": 24, "600 K": 70, "900 K": 110}, "doping_at_that_power_factor_per_cm3": {"300 K": 1e+21, "600 K": 1e+21, "900 K": 1e+21}, "seebeck_coefficient_at_that_power_factor_microvolt_per_K": {"300 K": -81, "600 K": -138, "900 K": -180}, "with_a_coefficient_of_at_least_100_microvolt_per_K": {"highest_power_factor_over_relaxation_time_1e10_W_per_m_K2_s": {"300 K": 18}, "doping_at_that_power_factor_per_cm3": {"300 K": 4e+20}, "seebeck_coefficient_at_that_power_factor_microvolt_per_K": {"300 K": -101}}, "gap_of_these_bands_eV": 0.52}, "ground_state": {"method": "r²SCAN", "program": "our DFT code", "energy_above_hull_meV_per_atom": 0, "magnetic_order": "none"}, "notes_on_the_results": {"notes": ["The undoped crystal's own electrons and holes change the coefficient by 10 μV/K or more up to 10¹⁹ per cm³ at 600 K and up to 10²⁰ at 900 K, and the second set's often at heavier doping and lower temperature too. Those values, of which some even have their sign reversed, hang on the gap, and on giving electrons and holes the same relaxation time. HSE06 gives these bands a gap of 1.05 eV.", "The bands have a gap of 0.52 eV, against a gap of 0.46 eV without spin–orbit coupling.", "Within 0.3 eV of their bottom, the conduction bands have minima at a point near k = (0.31, 0.31, 1) (4 valleys) and at a point near k = (0.3, 0, 1) (4 valleys, 0.16 eV higher). Here k is in the reciprocal axes of the conventional cell. Valleys with a barrier of under 15 meV between them count as one.", "The highest power factor is sought among the dopings of 10¹⁷ to 10²¹ per cm³ that give the coefficient the carriers' own sign, and leave the Fermi level within 0.5 eV of the gap. At 300, 600 and 900 K it is still rising at one of those limits. At 300 K its coefficient is under 100 μV/K in size, so the carriers' own conduction of heat would leave a poor thermoelectric.", "The remaining notes are on the crystal's structure and ground state.", "An estimate puts this formula's other structure higher. It rests on a stored DFT result in VASP's r²SCAN+rVV10, shifted by a fit to the scale of our DFT code's r²SCAN. Only the shift depends on a structure that a learned potential relaxed."]}, "run_times": {"this_property": ["Our DFT code, r²SCAN+SOC single point with band energies, 4 runs (3 atoms, 512 k-points): from 7 s (bands at 57 k-points) to 12 s (bands at 200 k-points) on 4 vCPUs (AMD EPYC), summing to 39 s.", "BoltzTraP2, band interpolation and Boltzmann transport (3 atoms, 3 bands, 467 irreducible k-points): 35 s on 4 vCPUs (AMD EPYC).", "BoltzTraP2, band interpolation and search for valleys (3 atoms, 3 bands, 467 irreducible k-points): 43 s on 4 vCPUs (AMD EPYC).", "Together these used 7.8 vCPU-minutes."]}}